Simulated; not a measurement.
{"formula": "CrTi2F9", "space_group": "C2", "property": "surface energy and band edges", "of": {"face": "(1 0 0)", "terminations": ["F (out of TiF), with half a plane of F at 0.85 Å, Ti (out of TiF) at 1.65 Å and 2 F at 2.44 Å beneath it as cut", "F (out of TiF), with half a plane of F at 0.85 Å, Ti (out of TiF) at 1.65 Å and 2 F at 2.44 Å beneath it as cut"]}, "method": {"name": "r²SCAN+U (U = 1 eV on Cr and 1.4 eV on Ti) on a slab", "program": "dft"}, "notes": ["The cut isn't flat, but goes round some atoms.", "The cut breaks 5.4 Cr–F (1.90 Å) and 5.4 Ti–F (2.02 Å) bonds per nm², for the two new faces together.", "The slab's two sides end in the same planes, but their atoms may lie differently, so its energy and stress are their means, and any pair of numbers has one for each.", "In the slab, the orbitals that have a U started from the crystal's own filling. The free atoms were slightly shaken. The outer ions' other fillings weren't searched, and one may lie lower.", "The slab is bare and stoichiometric. A learned potential (PET-OMat) chose its cut and starting positions, from which r²SCAN+U relaxed it.", "The remaining notes are on the crystal's structure and ground state.", "In our tests on five chlorides and bromides, the gap in r²SCAN with a U was up to 1.5 eV too narrow. We have tested no fluoride, whose gap may be several eV too narrow.", "r²SCAN+U can choose the wrong magnetic order, or give one to a crystal that really has none.", "With a U, an order of the d orbitals can distort a crystal far more than it really does."], "caution": "Some of these results are doubtful; see the notes after them.", "values": {"mean_surface_energy_J_per_m2": null, "ionisation_energy_eV": null, "electron_affinity_eV": null}, "structure": {"cell": {"a": 9.56, "b": 5.506, "c": 6.759, "beta": 90.37}, "sites": [["Cr", "2a", 0, 0, 0], ["Ti", "4c", 0.1666, 0.5024, 0.3289], ["F", "2b", 0, 0.5088, 0.5], ["F", "4c", 0.0829, 0.2409, 0.1624], ["F", "4c", 0.0842, 0.7491, 0.1613], ["F", "4c", 0.1611, 0.997, 0.8375], ["F", "4c", 0.2499, 0.2683, 0.502]], "relaxed_in": "r²SCAN+U (U = 1 eV on Cr and 1.4 eV on Ti)", "starting_structure": "a calculated one, made by putting other elements into a structure from the Materials Project or the Crystallography Open Database and relaxing it with the learned potential PET-OMat", "slab": {"atoms": 36, "thickness_A": 14.3, "surface_cell": {"a": 5.51, "b": 6.76, "gamma": 90.0}}}, "ground_state": {"method": "r²SCAN+U", "program": "dft", "energy_above_hull_meV_per_atom": 13, "magnetic_order": "ferrimagnetic"}, "notes_on_the_results": {"notes": ["The slab, or the cell that it's set against, may not have kept the crystal's state of spins and orbitals. More than 3.5 Å below the face, neighbouring atoms move 0.5 Å against each other as the slab relaxes, so it may no longer be a piece of this crystal. So its figures are unreliable, and none is given as a value.", "The remaining notes are on the crystal's structure and ground state.", "The crystal's relaxation began in space group P-3m1 with 12 atoms in the primitive cell, and didn't keep that symmetry."], "on_the_method": {"known_error": "None applies, since it gives no value."}}, "run_times": {"this_property": ["The learned potential PET-OMat, first guess at the structure, which DFT may not use (12 atoms): 11 s on 4 vCPUs (AMD EPYC).", "The learned potential PET-OMat, screening and relaxations of candidate slabs, 3 runs (at most 96 atoms): from 2.3 min (1 face) to 10 min (13 faces) on 16 vCPUs, summing to 15 min.", "r²SCAN+U relaxation in a fixed cell, 5 runs (spin-polarised): from 29 s (12 atoms, 72 k-points, 6 steps) to 87 min (72 atoms, 21 k-points, cell with vacuum, 19 steps) on 16 vCPUs (Intel Xeon), summing to 1.8 h.", "r²SCAN+U single point, 2 runs (12 atoms, spin-polarised): 48 s (72 k-points) and 60 s (84 k-points) on 4 vCPUs (Intel Xeon).", "r²SCAN+U single point, 8 runs (spin-polarised): from 23 s (24 atoms, 56 k-points) to 23 min (60 atoms, 70 k-points, cell with vacuum) on 16 vCPUs (Intel Xeon), summing to 51 min.", "r²SCAN+U single point with band energies (12 atoms, 36 k-points, bands at 1 k-point, spin-polarised): 25 s on 4 vCPUs (Intel Xeon).", "HSE06 single point with band energies (12 atoms, 36 k-points, bands at 2 k-points, spin-polarised): 34 s on 16 vCPUs (AMD EPYC).", "Together these used 46 vCPU-hours.", "These runs were for 3 cuts of its faces together."]}}